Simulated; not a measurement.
{"formula": "Nb5Rh6Pd", "space_group": "Immm", "property": "optical response and colour of a metal", "method": {"name": "r²SCAN", "program": "dft", "known_error": "In our tests on 21 metals, its reflectance near 633 nm missed the measured one by 4 percentage points in the median, but by 19 to 28 in copper, TiN and AuAl₂, and in an earlier test by 38 in VN."}, "notes": ["The spectrum is that of independent particles, without local fields or spin–orbit coupling. The free electrons' damping isn't calculated, but taken as 0.1 eV. The transitions between bands are smeared by 0.1 eV, and their lifetimes, which would smooth peaks and dips, are left out.", "A reflectance is a flat surface's at normal incidence, and the colour is that of its mirror reflection in daylight. They and ε are means over polarisations. The film is free-standing and has that mean ε, and the sunlight is AM1.5G. The sphere is far smaller than the wavelength, and a value for a range is a mean over photon energy.", "The lowest plasmon is taken as the first energy at which ε₁ rises through zero with an ε₂ under 2, or under 5 if that zero is sharp. The strongest peak of energy loss can lie far higher. Over 8 eV ε₁ often grazes zero, so the plasmon can be many eV wide, and another zero could have counted. Its energy hasn't been tested against measurement."], "values": {"unscreened_plasma_energy_of_free_electrons_eV": 3.53, "least_unscreened_plasma_energy_over_polarisations_eV": 3.03, "polarisation_of_plasmon_and_onset": "along a", "lowest_plasmon_eV": 9.89, "interband_onset_eV": null, "reflectance_percent": {"450 nm": 62, "550 nm": 63, "633 nm": 62, "650 nm": 63}, "permittivity_at_633_nm": {"ε1": -1.7, "ε2": 33}, "interband_ε2": {"0.5 eV": 112, "0.75 eV": 90, "1 eV": 63, "1.25 eV": 48, "1.5 eV": 43, "2 eV": 33, "3 eV": 24, "5 eV": 11}, "plasmonic_quality_−ε1/ε2_at_633_nm": 0.05, "colour_CIELAB": {"L*": 83, "a*": 0, "b*": 1, "C*": 1}, "sunlight_absorbed_by_an_opaque_piece_percent": 34, "daylight_through_a_10_nm_film_percent": 12, "width_of_hyperbolic_range_eV": 0.0, "absorption_of_a_small_sphere_in_water_um2_per_um3": {"400 to 700 nm": 9.0, "700 to 1350 nm": 3.1}, "mean_interband_ε2_from_800_to_2500_nm": 68}, "structure": {"cell": {"a": 4.014, "b": 7.64, "c": 12.022}, "sites": [["Nb", "2a", 0, 0, 0], ["Nb", "4i", 0, 0, 0.3353], ["Nb", "4j", 0.5, 0, 0.1578], ["Rh", "4h", 0, 0.2463, 0.5], ["Rh", "8l", 0, 0.2535, 0.1674], ["Pd", "2d", 0.5, 0, 0.5]], "relaxed_in": "r²SCAN", "starting_structure": "a calculated one from the Alexandria database"}, "ground_state": {"method": "r²SCAN", "program": "dft", "energy_above_hull_meV_per_atom": 39, "magnetic_order": "none"}, "notes_on_the_results": {"notes": ["The free electrons' plasma energy is 3.53 eV (4.1 along a, 3.4 along b and 3.0 along c). The plasmon is given for light polarised along a, where the crystal conducts best. With the transitions between bands, the lowest plasmon lies at 9.89 eV, where that polarisation's ε₁ rises through zero and ε₂, with the free electrons' part, is 1.5.", "For light polarised along a, the ε₂ of the transitions between bands is already over 1 at 0.3 eV, the lowest energy that is looked at, so no onset is given. A clear window, in which it stays under 1 just above the plasmon, is looked for only where the plasmon lies under 5 eV.", "At 633 nm, by axis, ε is −4.3 + 37i along a, 1.1 + 30i along b and −1.9 + 33i along c. Depending on the polarisation, it reflects 65% along a, 60% along b and 62% along c, a contrast of 5 points.", "The absorption of a small sphere of it in water has no strong, clear peak between 0.5 and 5 eV, but rises to 44 μm² per μm³ by 5 eV. The sphere's plasmon needs ε₁ near −3.5 and a small ε₂.", "From 2.35 eV to 3.25 eV, ε₁ is negative for one polarisation and positive for another, and that is the widest of several such stretches. But to count as hyperbolic it has to be larger in size than ε₂ in both, and no such range is 0.05 eV wide. Within that stretch it comes nearest at 2.64 eV, where ε is −8.2 + 28i along a, 2.2 + 25i along b and −9.0 + 30i along c."]}, "run_times": {"this_property": ["r²SCAN single point with independent-particle optics (12 atoms, 324 k-points, 162-point k-mesh for the optics, 210 bands, k·p interpolation between the k-points): 3.0 min on 4 vCPUs (Intel Xeon)."]}}